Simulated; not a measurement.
{"formula": "Sr2NiZn2P3", "space_group": "P6_3/mmc", "property": "plasma frequency and Fermi velocity", "method": {"name": "r²SCAN", "program": "The DFT code and BoltzTraP2 26.3.1", "known_error": "In our tests on 28 metals, its plasma frequencies missed the measured ones by 13% in the median and were mostly too high, most of all in the magnets Fe and FeSn, at 1.7 and 2.6 times the measured."}, "notes": ["BoltzTraP2 interpolated the bands from 408 irreducible k-points. The sums over the Fermi surface are at 300 K, without spin–orbit coupling. The plasma frequency is Drude's, unscreened. All electrons are taken to have one mean free path λ, which isn't calculated. Correlations that make electrons heavier are left out.", "These are the figures of the magnetic order that is given, and can change much with that order."], "caution": "Some of these results are doubtful; see the notes after them.", "structure": {"cell": {"a": 4.012, "c": 23.153}, "sites": [["Sr", "4e", 0, 0, 0.155], ["Ni", "2c", "1/3", "2/3", 0.25], ["Zn", "4f", "1/3", "2/3", 0.5396], ["P", "2d", "1/3", "2/3", 0.75], ["P", "4f", "1/3", "2/3", 0.0693]], "relaxed_in": "r²SCAN", "starting_structure": "a calculated one, made by putting other elements into a structure from the Materials Project or the Crystallography Open Database and relaxing it with the learned potential PET-OMat"}, "values": {"plasma_frequency_eV": 2.54, "rms_fermi_velocity_1e5_m_per_s": 4.25, "resistivity_times_mean_free_path_1e-16_ohm_m2": 38.6, "lowest_plasma_frequency_eV": 0.11, "highest_plasma_frequency_eV": 3.11, "resistivity_times_mean_free_path_along_best_axis_1e-16_ohm_m2": 25.8, "resistivity_times_mean_free_path_along_worst_axis_1e-16_ohm_m2": null, "spin_polarisation_of_current_percent": -10}, "ground_state": {"method": "r²SCAN", "program": "dft", "energy_above_hull_meV_per_atom": 40, "magnetic_order": "ferromagnetic", "kind_of_order_is_decided_in_this_method": false}, "notes_on_the_results": {"notes": ["The plasma frequency is 3.11 eV in the ab plane and 0.11 along c, with a root mean square of 2.54.", "The resistivity times λ is 25.8 × 10⁻¹⁶ Ω m² in the ab plane and 17000 along c, with a harmonic mean of 38.6. A product of over 999 isn't given as a value, since it is only rough, and the k-mesh's noise can make it far too low.", "The mean plasma frequency is 1.70 eV for the majority spin and 1.88 eV for the minority spin, which add in squares. In these sums the two spins have 0.06 and 0.22 states per eV and atom, with root-mean-square velocities of 6.22 and 3.54 × 10⁵ m/s. With one relaxation time, the current's spin polarisation is 10%, in favour of the minority spin.", "A plasma frequency under 0.2 eV may be mostly the k-mesh's noise.", "The remaining notes are on the crystal's structure and ground state.", "The magnetic order is undecided, since the lowest states are too close to rank with confidence. DFT often gives a metal weak moments that the real one lacks, so this one's may not be real."]}, "run_times": {"this_property": ["r²SCAN single point with band energies, 7 runs (16 atoms, 432 k-points, spin-polarised): from 22 s (bands at 60 k-points) to 90 s (bands at 320 k-points) on 16 vCPUs (AMD EPYC), summing to 6.1 min.", "BoltzTraP2, band interpolation and Boltzmann transport, 4 runs (16 atoms, 16 bands): from 6 s (38 irreducible k-points) to 11 s (408 irreducible k-points) on 4 vCPUs (AMD EPYC), summing to 31 s.", "Together these used 99 vCPU-minutes."]}}